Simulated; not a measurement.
{"material": "amorphous Zn₀.₈Al₀.₂O₁.₁ on GaSb", "family": "amorphous insulators on silicon, germanium and other cubic channels", "design": {"channel": "GaSb", "host": "Zn", "guest": "Al", "share": 0.2, "nitrogen": 0}, "what": "one periodic stack of amorphous Zn₀.₈Al₀.₂O₁.₁ and GaSb(001), with two interfaces", "formula": "Al20Ga48Zn80O122Sb40", "method": "A stack is periodic, with two abrupt interfaces on GaSb(001), and has no native oxide, interlayer, hydrogen or fixed charge. Both of the channel's faces end in Ga. The insulator has just enough extra anions to take the electrons of the faces' cut bonds. The insulator was melted and quenched between the faces by the learned potential PET-MAD, with every mass set to 25 u, under restraints that keep the channel whole, its back bonds free of anions, the anions apart and the film unpolarised. Then r²SCAN relaxed it for up to about eight steps at one k-point, with the channel's inner planes held, and lined up the two sides by the potentials at their atoms. The insulator's edges are medians over 6 cells of the glass alone, which PET-MAD quenched and r²SCAN relaxed. They are from PBE0 with 1/ε∞ of exact exchange, in one snapshot of PET-MAD's zero-point and 300 K vibrations. The channel's edges are HSE06's at r²SCAN's lattice, with the valence edge raised as spin–orbit coupling raises r²SCAN's. The code is our DFT code, but for the channel's lattice and spin–orbit shift and the glass's ε∞, which are VASP's.", "check_against_measurements": {"summary": "This method failed its check, against internal photoemission from one group on 12 channels and photoemission from seven groups on silicon. Between channels, a change in the insulator's conduction edge over the channel's valence edge was 0.68 eV off (root mean square), where 0.5 was allowed and predicting no change gives 0.70. A change of insulator was 0.69 eV off for electrons, against 0.64, and 0.87 for holes, against 0.92. Without silica, both were about twice as far off as predicting no change. Against internal photoemission, the conduction edges of insulators other than silica lay 0.5 eV too low on silicon, on average, and 0.5 eV too high on germanium. Barriers for holes were 0.7 eV too high on average, and Al₂O₃'s and HfO₂'s on silicon 0.9 to 2.3 eV too high. Nine of the alloy channels weren't compared, SiGe among them. The channel's gap, which the barrier for electrons subtracts, is unchecked, as are the density, the permittivity and the bonds.", "properties": {}}, "caveats": ["The potential feels no long-range field, and it sets where the ions near the interface end up, and so the interface's dipole. Melting eight pairs again in r²SCAN moved their mean barriers by up to 0.7 eV, and the standard errors leave that out.", "A stack has a gap if r²SCAN gives it over 0.3 eV at its one k-point. The others are averaged in, and the mean is unsound if they are the majority.", "By our own rule, a cell is partly crystallised if its cations' strongest Bragg peak is over half a perfect crystal's. Glassy ones have 0.15 to 0.4 of it, and some lie between.", "The hybrid's gaps of these glasses can miss those of real films by about 2 eV either way. Silica's is 9.9 eV against a measured 8.9 (Afanas'ev and Stesmans, 2000)."], "this_stack": {"electron_barrier_ev": 0.384, "hole_barrier_ev": 3.021, "r2scan_gap_at_one_k_point_ev": 0.847}, "mean_of_all_stacks": {"electron_barrier_ev": 0.014, "hole_barrier_ev": 3.392, "percent_with_a_gap": 80.0}, "partly_crystallised": false, "strongest_bragg_peak_of_the_cations": 0.14, "mean_atom_of_the_channel_faces": {"bonds_to_insulator_anions": 2.0, "bonds_to_insulator_cations": 0.312, "bonds_along_the_face": 0.0, "share_with_under_four_bonds": 0.0}, "largest_force_left_ev_angstrom": 0.043, "quench_ps": 15.3, "structure_from_learned_potential": {"lattice_angstrom": [[12.272, 0.0, 0.0], [0.0, 12.272, 0.0], [0.0, 0.0, 36.676]], "sites_fractional": [["Ga", 0.974, 0.9743, 0.4121], ["Ga", 0.2734, 0.2816, 0.4236], ["Ga", 0.0112, 0.5044, 0.4183], ["Ga", 0.2108, 0.718, 0.4148], ["Ga", 0.5264, 0.017, 0.4204], ["Ga", 0.7362, 0.2161, 0.4205], ["Ga", 0.4789, 0.4721, 0.4144], ["Ga", 0.7621, 0.7795, 0.4207], ["Sb", 0.1274, 0.3712, 0.3773], ["Sb", 0.3726, 0.1256, 0.3823], ["Sb", 0.121, 0.8694, 0.3739], ["Sb", 0.37, 0.6216, 0.3766], ["Sb", 0.6299, 0.3657, 0.3784], ["Sb", 0.8719, 0.1228, 0.3742], ["Sb", 0.6229, 0.8756, 0.3762], ["Sb", 0.8669, 0.6234, 0.3805], ["Ga", 0.0006, 0.2501, 0.3349], ["Ga", 0.2528, 0.0024, 0.3363], ["Ga", 0.9923, 0.7415, 0.3349], ["Ga", 0.2479, 0.4982, 0.3343], ["Ga", 0.4968, 0.246, 0.3366], ["Ga", 0.7467, 0.9975, 0.3337], ["Ga", 0.4964, 0.749, 0.3355], ["Ga", 0.7485, 0.4986, 0.3364], ["Sb", 0.125, 0.125, 0.2928], ["Sb", 0.375, 0.375, 0.2928], ["Sb", 0.125, 0.625, 0.2928], ["Sb", 0.375, 0.875, 0.2928], ["Sb", 0.625, 0.125, 0.2928], ["Sb", 0.875, 0.375, 0.2928], ["Sb", 0.625, 0.625, 0.2928], ["Sb", 0.875, 0.875, 0.2928], ["Ga", 0.0, 0.0, 0.251], ["Ga", 0.25, 0.25, 0.251], ["Ga", 0.0, 0.5, 0.251], ["Ga", 0.25, 0.75, 0.251], ["Ga", 0.5, 0.0, 0.251], ["Ga", 0.75, 0.25, 0.251], ["Ga", 0.5, 0.5, 0.251], ["Ga", 0.75, 0.75, 0.251], ["Sb", 0.125, 0.375, 0.2091], ["Sb", 0.375, 0.125, 0.2091], ["Sb", 0.125, 0.875, 0.2091], ["Sb", 0.375, 0.625, 0.2091], ["Sb", 0.625, 0.375, 0.2091], ["Sb", 0.875, 0.125, 0.2091], ["Sb", 0.625, 0.875, 0.2091], ["Sb", 0.875, 0.625, 0.2091], ["Ga", 0.0, 0.25, 0.1673], ["Ga", 0.25, 0.0, 0.1673], ["Ga", 0.0, 0.75, 0.1673], ["Ga", 0.25, 0.5, 0.1673], ["Ga", 0.5, 0.25, 0.1673], ["Ga", 0.75, 0.0, 0.1673], ["Ga", 0.5, 0.75, 0.1673], ["Ga", 0.75, 0.5, 0.1673], ["Sb", 0.125, 0.125, 0.1255], ["Sb", 0.375, 0.375, 0.1255], ["Sb", 0.125, 0.625, 0.1255], ["Sb", 0.375, 0.875, 0.1255], ["Sb", 0.625, 0.125, 0.1255], ["Sb", 0.875, 0.375, 0.1255], ["Sb", 0.625, 0.625, 0.1255], ["Sb", 0.875, 0.875, 0.1255], ["Ga", 0.9993, 0.9982, 0.0833], ["Ga", 0.2518, 0.252, 0.0819], ["Ga", 0.0051, 0.4934, 0.0824], ["Ga", 0.2535, 0.7513, 0.0839], ["Ga", 0.5033, 0.9985, 0.0829], ["Ga", 0.7456, 0.2596, 0.0829], ["Ga", 0.4984, 0.5018, 0.0833], ["Ga", 0.7513, 0.7546, 0.082], ["Sb", 0.1358, 0.3794, 0.037], ["Sb", 0.385, 0.129, 0.0412], ["Sb", 0.1296, 0.8748, 0.042], ["Sb", 0.3919, 0.6422, 0.0416], ["Sb", 0.6224, 0.3863, 0.0387], ["Sb", 0.8808, 0.1383, 0.0434], ["Sb", 0.6441, 0.9005, 0.0388], ["Sb", 0.8775, 0.6209, 0.0428], ["Ga", 0.0321, 0.2184, 0.9999], ["Ga", 0.2427, 0.017, 0.0031], ["Ga", 0.0228, 0.7272, 0.0035], ["Ga", 0.2413, 0.5463, 0.0021], ["Ga", 0.5162, 0.2438, 0.9967], ["Ga", 0.7383, 0.0733, 0.9949], ["Ga", 0.5436, 0.7539, 0.9996], ["Ga", 0.7328, 0.5312, 0.9969], ["O", 0.0573, 0.1844, 0.599], ["O", 0.7259, 0.7993, 0.9198], ["Zn", 0.6318, 0.5007, 0.7793], ["O", 0.4702, 0.755, 0.5918], ["O", 0.4543, 0.3065, 0.7224], ["Al", 0.2038, 0.4289, 0.7974], ["O", 0.3614, 0.9027, 0.8873], ["Zn", 0.884, 0.6964, 0.6731], ["O", 0.8607, 0.5746, 0.6395], ["O", 0.7019, 0.3198, 0.9027], ["Zn", 0.6246, 0.5996, 0.6929], ["Al", 0.3961, 0.5487, 0.9196], ["O", 0.5508, 0.7865, 0.8693], ["O", 0.2549, 0.0123, 0.4729], ["O", 0.6985, 0.3683, 0.8034], ["O", 0.6029, 0.872, 0.6522], ["Al", 0.0167, 0.4606, 0.8624], ["O", 0.2167, 0.2589, 0.472], ["Zn", 0.1341, 0.5888, 0.5583], ["Zn", 0.1477, 0.8949, 0.4733], ["O", 0.9863, 0.4277, 0.4619], ["O", 0.489, 0.2803, 0.5855], ["O", 0.3804, 0.9249, 0.762], ["O", 0.4858, 0.5202, 0.585], ["O", 0.0604, 0.1407, 0.5227], ["Al", 0.5107, 0.4003, 0.5591], ["O", 0.8468, 0.5473, 0.5576], ["O", 0.6867, 0.7419, 0.461], ["O", 0.6394, 0.8866, 0.5505], ["O", 0.5382, 0.0664, 0.7349], ["O", 0.7374, 0.95, 0.8684], ["Zn", 0.4201, 0.5809, 0.7989], ["O", 0.8891, 0.383, 0.6061], ["O", 0.9811, 0.0194, 0.7325], ["Zn", 0.1823, 0.2253, 0.8216], ["O", 0.9674, 0.9813, 0.8213], ["O", 0.6844, 0.4985, 0.7279], ["O", 0.4918, 0.976, 0.4678], ["O", 0.3372, 0.6465, 0.8899], ["O", 0.2232, 0.019, 0.6241], ["Zn", 0.2344, 0.8199, 0.5396], ["Zn", 0.0773, 0.724, 0.7299], ["O", 0.692, 0.2417, 0.7285], ["O", 0.2291, 0.5111, 0.4861], ["O", 0.9678, 0.2406, 0.9539], ["Zn", 0.6778, 0.0924, 0.7109], ["Zn", 0.344, 0.269, 0.601], ["Zn", 0.5271, 0.0134, 0.6408], ["O", 0.1997, 0.0953, 0.8506], ["O", 0.9317, 0.8375, 0.6574], ["Zn", 0.1667, 0.62, 0.9335], ["Zn", 0.1818, 0.0929, 0.9351], ["Zn", 0.9611, 0.4265, 0.5607], ["Zn", 0.4881, 0.888, 0.5628], ["Zn", 0.0478, 0.6979, 0.8702], ["Zn", 0.901, 0.1803, 0.5049], ["Zn", 0.7362, 0.3761, 0.854], ["Zn", 0.1253, 0.392, 0.4905], ["Zn", 0.9439, 0.0807, 0.7777], ["Zn", 0.8504, 0.412, 0.7861], ["Al", 0.0832, 0.072, 0.7043], ["O", 0.1316, 0.3899, 0.8383], ["Al", 0.3636, 0.2948, 0.9159], ["O", 0.291, 0.9823, 0.9546], ["O", 0.751, 0.9578, 0.7037], ["O", 0.6312, 0.1631, 0.9755], ["Zn", 0.6395, 0.5982, 0.4704], ["O", 0.1174, 0.6234, 0.9856], ["Zn", 0.0923, 0.3086, 0.9214], ["O", 0.8666, 0.0373, 0.5202], ["Zn", 0.3939, 0.761, 0.86], ["Zn", 0.5667, 0.9459, 0.8654], ["O", 0.1285, 0.7771, 0.9269], ["Zn", 0.4834, 0.5114, 0.6397], ["Zn", 0.0551, 0.0433, 0.8628], ["O", 0.8024, 0.9403, 0.6017], ["Zn", 0.8247, 0.0473, 0.8421], ["O", 0.3347, 0.8254, 0.6639], ["Al", 0.8221, 0.6007, 0.8349], ["Al", 0.3778, 0.0064, 0.4955], ["Zn", 0.9311, 0.2383, 0.8317], ["O", 0.4481, 0.2133, 0.8878], ["Zn", 0.5876, 0.1043, 0.4886], ["Zn", 0.7025, 0.7827, 0.5147], ["O", 0.3998, 0.0353, 0.6757], ["O", 0.1446, 0.7861, 0.8424], ["O", 0.495, 0.8103, 0.956], ["O", 0.3231, 0.5671, 0.635], ["Zn", 0.8149, 0.6012, 0.7378], ["O", 0.7403, 0.7144, 0.6987], ["O", 0.6723, 0.6718, 0.9849], ["Zn", 0.8296, 0.2959, 0.7093], ["O", 0.8135, 0.2712, 0.66], ["Zn", 0.3097, 0.6676, 0.6769], ["Zn", 0.6814, 0.2276, 0.7813], ["O", 0.13, 0.4356, 0.7578], ["O", 0.118, 0.5559, 0.8887], ["O", 0.6297, 0.1218, 0.4382], ["O", 0.5934, 0.1382, 0.6641], ["Zn", 0.1008, 0.5189, 0.7151], ["O", 0.0946, 0.8697, 0.5237], ["O", 0.5711, 0.6496, 0.7923], ["O", 0.7786, 0.7366, 0.8407], ["Zn", 0.9129, 0.2312, 0.6168], ["Al", 0.0826, 0.0562, 0.6203], ["O", 0.5627, 0.0279, 0.9139], ["O", 0.9331, 0.7416, 0.5873], ["O", 0.259, 0.6782, 0.5538], ["Zn", 0.2396, 0.9037, 0.7454], ["Zn", 0.2476, 0.8574, 0.9162], ["O", 0.4569, 0.2861, 0.9532], ["O", 0.1357, 0.8096, 0.7681], ["Zn", 0.8842, 0.9269, 0.4823], ["O", 0.7735, 0.4787, 0.9524], ["O", 0.9557, 0.5875, 0.8487], ["O", 0.0591, 0.63, 0.5146], ["Zn", 0.3599, 0.6357, 0.5888], ["Zn", 0.4657, 0.1688, 0.6996], ["O", 0.3008, 0.5496, 0.956], ["Zn", 0.7529, 0.0225, 0.5588], ["Zn", 0.9006, 0.9582, 0.6893], ["Zn", 0.0572, 0.8676, 0.8099], ["O", 0.1988, 0.6449, 0.7111], ["Zn", 0.3308, 0.0218, 0.8551], ["Zn", 0.38, 0.4753, 0.483], ["O", 0.8121, 0.0271, 0.953], ["O", 0.8096, 0.1462, 0.8018], ["O", 0.9814, 0.3928, 0.9038], ["O", 0.0315, 0.0042, 0.4581], ["O", 0.4881, 0.6391, 0.6732], ["Zn", 0.6259, 0.6826, 0.8389], ["Al", 0.7332, 0.5138, 0.5308], ["O", 0.6525, 0.4054, 0.549], ["O", 0.0955, 0.358, 0.5409], ["O", 0.7143, 0.5401, 0.8623], ["O", 0.4745, 0.0315, 0.8331], ["O", 0.1355, 0.115, 0.9868], ["O", 0.0543, 0.9973, 0.9188], ["Zn", 0.224, 0.7115, 0.8047], ["Zn", 0.2553, 0.5183, 0.8656], ["O", 0.2196, 0.754, 0.4653], ["O", 0.7812, 0.1742, 0.5908], ["O", 0.1918, 0.976, 0.7015], ["Zn", 0.4901, 0.7794, 0.7708], ["Zn", 0.7013, 0.9657, 0.9239], ["O", 0.4764, 0.4508, 0.7806], ["O", 0.3793, 0.7384, 0.8073], ["Zn", 0.4431, 0.9495, 0.9367], ["O", 0.4327, 0.1308, 0.5131], ["O", 0.2626, 0.5527, 0.812], ["O", 0.8063, 0.5668, 0.7887], ["Al", 0.6695, 0.841, 0.6964], ["Zn", 0.5754, 0.7264, 0.9192], ["O", 0.4662, 0.0278, 0.5924], ["O", 0.0243, 0.9566, 0.5929], ["O", 0.0444, 0.2007, 0.7954], ["O", 0.5364, 0.5725, 0.923], ["Al", 0.2826, 0.9585, 0.6639], ["Zn", 0.3346, 0.2544, 0.5134], ["Zn", 0.9835, 0.475, 0.6376], ["Zn", 0.7634, 0.422, 0.638], ["O", 0.4148, 0.3848, 0.524], ["O", 0.9592, 0.6328, 0.7168], ["Zn", 0.1694, 0.2916, 0.6759], ["O", 0.228, 0.2409, 0.9221], ["O", 0.8538, 0.8095, 0.5129], ["Al", 0.153, 0.6288, 0.4792], ["Zn", 0.4812, 0.2023, 0.8405], ["O", 0.5092, 0.2179, 0.7919], ["Zn", 0.5219, 0.1442, 0.5609], ["Zn", 0.7927, 0.7547, 0.9647], ["O", 0.8618, 0.8889, 0.4316], ["Al", 0.117, 0.226, 0.5571], ["O", 0.1038, 0.6164, 0.4328], ["Zn", 0.3105, 0.0422, 0.5789], ["Al", 0.8574, 0.3846, 0.4788], ["Zn", 0.685, 0.8408, 0.6038], ["O", 0.6562, 0.1387, 0.5332], ["O", 0.6462, 0.6291, 0.5264], ["O", 0.2592, 0.1912, 0.5614], ["Zn", 0.664, 0.4879, 0.9131], ["O", 0.3483, 0.9309, 0.5375], ["O", 0.941, 0.8011, 0.9668], ["Zn", 0.5835, 0.2032, 0.9215], ["O", 0.1258, 0.2044, 0.714], ["O", 0.6183, 0.4399, 0.6579], ["O", 0.9373, 0.8179, 0.8893], ["O", 0.5578, 0.8231, 0.7262], ["Zn", 0.9238, 0.1081, 0.9268], ["O", 0.87, 0.3274, 0.5241], ["O", 0.5046, 0.5394, 0.4582], ["O", 0.2951, 0.3135, 0.7927], ["Zn", 0.4588, 0.9386, 0.7146], ["O", 0.9, 0.3879, 0.8375], ["O", 0.9272, 0.1381, 0.8743], ["Zn", 0.7002, 0.1869, 0.6336], ["O", 0.761, 0.4879, 0.4839], ["Al", 0.7995, 0.8204, 0.8776], ["O", 0.086, 0.5102, 0.5976], ["O", 0.2644, 0.3233, 0.6383], ["Al", 0.4271, 0.3226, 0.77], ["Zn", 0.0575, 0.2954, 0.7518], ["Al", 0.8381, 0.6363, 0.5955], ["Zn", 0.1395, 0.1177, 0.4769], ["O", 0.3804, 0.3768, 0.436], ["Zn", 0.6015, 0.3673, 0.7075], ["Zn", 0.4774, 0.7734, 0.645], ["Zn", 0.4758, 0.0472, 0.7811], ["O", 0.7061, 0.6866, 0.6023], ["Al", 0.0103, 0.8584, 0.9278], ["O", 0.0931, 0.4327, 0.6715], ["Zn", 0.8494, 0.3549, 0.9294], ["Zn", 0.2041, 0.4695, 0.6299], ["Zn", 0.7378, 0.2714, 0.5516], ["O", 0.3559, 0.4263, 0.897], ["Zn", 0.0108, 0.9943, 0.5416], ["O", 0.8216, 0.2573, 0.4594], ["O", 0.9154, 0.3568, 0.7439], ["Al", 0.923, 0.8682, 0.6102], ["Zn", 0.9755, 0.7473, 0.5342], ["O", 0.0154, 0.0661, 0.6619], ["Zn", 0.5806, 0.648, 0.574]]}, "structure_after_r2scan": {"lattice_angstrom": [[12.272, 0.0, 0.0], [0.0, 12.272, 0.0], [0.0, 0.0, 36.676]], "sites_fractional": [["Ga", 0.9702, 0.9698, 0.4116], ["Ga", 0.2695, 0.2779, 0.4232], ["Ga", 0.0077, 0.5001, 0.418], ["Ga", 0.2084, 0.7139, 0.4151], ["Ga", 0.5228, 0.014, 0.4198], ["Ga", 0.7326, 0.2112, 0.4202], ["Ga", 0.4742, 0.4685, 0.4147], ["Ga", 0.7585, 0.7751, 0.4205], ["Sb", 0.1254, 0.3693, 0.3771], ["Sb", 0.3709, 0.1238, 0.3822], ["Sb", 0.1195, 0.8663, 0.3741], ["Sb", 0.368, 0.6193, 0.3769], ["Sb", 0.6276, 0.3641, 0.3792], ["Sb", 0.8701, 0.1201, 0.3742], ["Sb", 0.6212, 0.8741, 0.376], ["Sb", 0.8649, 0.6207, 0.3808], ["Ga", 0.9988, 0.2481, 0.3347], ["Ga", 0.2515, 0.0008, 0.3363], ["Ga", 0.9904, 0.7392, 0.3349], ["Ga", 0.2463, 0.4969, 0.3342], ["Ga", 0.4959, 0.245, 0.3367], ["Ga", 0.7451, 0.9957, 0.3334], ["Ga", 0.4947, 0.7474, 0.3353], ["Ga", 0.7465, 0.4965, 0.3363], ["Sb", 0.125, 0.125, 0.2928], ["Sb", 0.375, 0.375, 0.2928], ["Sb", 0.125, 0.625, 0.2928], ["Sb", 0.375, 0.875, 0.2928], ["Sb", 0.625, 0.125, 0.2928], ["Sb", 0.875, 0.375, 0.2928], ["Sb", 0.625, 0.625, 0.2928], ["Sb", 0.875, 0.875, 0.2928], ["Ga", 0.0, 0.0, 0.251], ["Ga", 0.25, 0.25, 0.251], ["Ga", 0.0, 0.5, 0.251], ["Ga", 0.25, 0.75, 0.251], ["Ga", 0.5, 0.0, 0.251], ["Ga", 0.75, 0.25, 0.251], ["Ga", 0.5, 0.5, 0.251], ["Ga", 0.75, 0.75, 0.251], ["Sb", 0.125, 0.375, 0.2091], ["Sb", 0.375, 0.125, 0.2091], ["Sb", 0.125, 0.875, 0.2091], ["Sb", 0.375, 0.625, 0.2091], ["Sb", 0.625, 0.375, 0.2091], ["Sb", 0.875, 0.125, 0.2091], ["Sb", 0.625, 0.875, 0.2091], ["Sb", 0.875, 0.625, 0.2091], ["Ga", 0.0, 0.25, 0.1673], ["Ga", 0.25, 0.0, 0.1673], ["Ga", 0.0, 0.75, 0.1673], ["Ga", 0.25, 0.5, 0.1673], ["Ga", 0.5, 0.25, 0.1673], ["Ga", 0.75, 0.0, 0.1673], ["Ga", 0.5, 0.75, 0.1673], ["Ga", 0.75, 0.5, 0.1673], ["Sb", 0.125, 0.125, 0.1255], ["Sb", 0.375, 0.375, 0.1255], ["Sb", 0.125, 0.625, 0.1255], ["Sb", 0.375, 0.875, 0.1255], ["Sb", 0.625, 0.125, 0.1255], ["Sb", 0.875, 0.375, 0.1255], ["Sb", 0.625, 0.625, 0.1255], ["Sb", 0.875, 0.875, 0.1255], ["Ga", 0.9988, 0.9976, 0.0834], ["Ga", 0.2511, 0.252, 0.082], ["Ga", 0.0056, 0.4919, 0.0823], ["Ga", 0.254, 0.751, 0.0839], ["Ga", 0.5029, 0.9985, 0.083], ["Ga", 0.7455, 0.2595, 0.083], ["Ga", 0.4979, 0.5018, 0.0834], ["Ga", 0.751, 0.7544, 0.0823], ["Sb", 0.1344, 0.3768, 0.0362], ["Sb", 0.3819, 0.1264, 0.0411], ["Sb", 0.1265, 0.8714, 0.0419], ["Sb", 0.3902, 0.6403, 0.0411], ["Sb", 0.6197, 0.3835, 0.0386], ["Sb", 0.8772, 0.1346, 0.0433], ["Sb", 0.6426, 0.898, 0.0386], ["Sb", 0.8745, 0.6182, 0.043], ["Ga", 0.0286, 0.2147, 0.0002], ["Ga", 0.2385, 0.0142, 0.0035], ["Ga", 0.0192, 0.7237, 0.0037], ["Ga", 0.2398, 0.544, 0.002], ["Ga", 0.513, 0.2401, 0.9972], ["Ga", 0.7343, 0.0675, 0.995], ["Ga", 0.5399, 0.7513, 0.9998], ["Ga", 0.729, 0.5277, 0.9975], ["O", 0.0495, 0.1784, 0.5983], ["O", 0.7212, 0.7918, 0.9198], ["Zn", 0.6249, 0.4891, 0.78], ["O", 0.4624, 0.7479, 0.5915], ["O", 0.4469, 0.2973, 0.7225], ["Al", 0.1973, 0.4227, 0.797], ["O", 0.3536, 0.8955, 0.8874], ["Zn", 0.8723, 0.6901, 0.6729], ["O", 0.8519, 0.5672, 0.6393], ["O", 0.6974, 0.3148, 0.9035], ["Zn", 0.6174, 0.5873, 0.6916], ["Al", 0.3917, 0.5434, 0.919], ["O", 0.5444, 0.78, 0.8693], ["O", 0.2501, 0.0071, 0.4721], ["O", 0.6928, 0.3592, 0.804], ["O", 0.5926, 0.8643, 0.6527], ["Al", 0.0113, 0.4542, 0.8623], ["O", 0.2112, 0.2541, 0.4712], ["Zn", 0.1273, 0.5785, 0.5568], ["Zn", 0.1415, 0.8907, 0.473], ["O", 0.9805, 0.4229, 0.4616], ["O", 0.4826, 0.2735, 0.5856], ["O", 0.3572, 0.9393, 0.7622], ["O", 0.4781, 0.5135, 0.585], ["O", 0.0541, 0.1356, 0.5221], ["Al", 0.5034, 0.3936, 0.5592], ["O", 0.8385, 0.5401, 0.5576], ["O", 0.6836, 0.7374, 0.4609], ["O", 0.6314, 0.8797, 0.5507], ["O", 0.5308, 0.058, 0.7355], ["O", 0.7312, 0.9422, 0.8685], ["Zn", 0.4138, 0.5723, 0.8002], ["O", 0.8826, 0.3755, 0.6062], ["O", 0.9703, 0.015, 0.7316], ["Zn", 0.1759, 0.2181, 0.8218], ["O", 0.9624, 0.9744, 0.8211], ["O", 0.6762, 0.4898, 0.7284], ["O", 0.4876, 0.9711, 0.4671], ["O", 0.3362, 0.6375, 0.8875], ["O", 0.2145, 0.0122, 0.6233], ["Zn", 0.2279, 0.8122, 0.5381], ["Zn", 0.0658, 0.7177, 0.7291], ["O", 0.6855, 0.2332, 0.7287], ["O", 0.2223, 0.5059, 0.4863], ["O", 0.9638, 0.236, 0.954], ["Zn", 0.6692, 0.084, 0.7113], ["Zn", 0.337, 0.2613, 0.6004], ["Zn", 0.5153, 0.0055, 0.6414], ["O", 0.1931, 0.0895, 0.8513], ["O", 0.923, 0.8306, 0.6574], ["Zn", 0.1587, 0.6119, 0.9341], ["Zn", 0.177, 0.0888, 0.9354], ["Zn", 0.9528, 0.4186, 0.5604], ["Zn", 0.4798, 0.8813, 0.5625], ["Zn", 0.0445, 0.691, 0.8706], ["Zn", 0.8954, 0.1748, 0.5038], ["Zn", 0.7316, 0.3687, 0.8546], ["Zn", 0.1189, 0.3861, 0.4898], ["Zn", 0.9379, 0.0742, 0.7776], ["Zn", 0.8447, 0.4039, 0.7864], ["Al", 0.0715, 0.0666, 0.7029], ["O", 0.1261, 0.3853, 0.838], ["Al", 0.3589, 0.2898, 0.9164], ["O", 0.2867, 0.978, 0.9548], ["O", 0.7408, 0.9483, 0.7044], ["O", 0.627, 0.1584, 0.9761], ["Zn", 0.6329, 0.5948, 0.4704], ["O", 0.1136, 0.6187, 0.9861], ["Zn", 0.0875, 0.3039, 0.9217], ["O", 0.8593, 0.0329, 0.52], ["Zn", 0.3875, 0.7571, 0.859], ["Zn", 0.5612, 0.9395, 0.8655], ["O", 0.1235, 0.7704, 0.9265], ["Zn", 0.4743, 0.5056, 0.6395], ["Zn", 0.0486, 0.0353, 0.8633], ["O", 0.7933, 0.934, 0.6021], ["Zn", 0.8198, 0.0379, 0.8421], ["O", 0.3242, 0.8173, 0.6629], ["Al", 0.8177, 0.5941, 0.8348], ["Al", 0.3728, 0.0006, 0.4948], ["Zn", 0.9249, 0.2306, 0.8323], ["O", 0.4426, 0.207, 0.8884], ["Zn", 0.5822, 0.0978, 0.4881], ["Zn", 0.6971, 0.7771, 0.5148], ["O", 0.389, 0.0264, 0.6764], ["O", 0.1408, 0.7768, 0.8415], ["O", 0.4898, 0.8056, 0.956], ["O", 0.3144, 0.5604, 0.6345], ["Zn", 0.8048, 0.5944, 0.738], ["O", 0.7283, 0.7063, 0.6991], ["O", 0.6671, 0.6669, 0.9852], ["Zn", 0.8224, 0.2887, 0.7092], ["O", 0.8041, 0.2644, 0.6599], ["Zn", 0.298, 0.661, 0.6762], ["Zn", 0.675, 0.2191, 0.7815], ["O", 0.1221, 0.4289, 0.7576], ["O", 0.1126, 0.5492, 0.8889], ["O", 0.6255, 0.118, 0.438], ["O", 0.5841, 0.1295, 0.6644], ["Zn", 0.0906, 0.511, 0.7148], ["O", 0.0883, 0.8653, 0.5234], ["O", 0.5667, 0.6359, 0.795], ["O", 0.7732, 0.7293, 0.8407], ["Zn", 0.9046, 0.223, 0.6167], ["Al", 0.0738, 0.0502, 0.6195], ["O", 0.5583, 0.0216, 0.9142], ["O", 0.9244, 0.7353, 0.5873], ["O", 0.2515, 0.6706, 0.553], ["Zn", 0.2203, 0.9058, 0.7458], ["Zn", 0.2426, 0.8545, 0.9187], ["O", 0.4522, 0.2815, 0.9537], ["O", 0.1242, 0.8018, 0.7675], ["Zn", 0.8767, 0.9233, 0.4818], ["O", 0.7708, 0.4746, 0.953], ["O", 0.9516, 0.5812, 0.8482], ["O", 0.0517, 0.6257, 0.5139], ["Zn", 0.3518, 0.6285, 0.5882], ["Zn", 0.4571, 0.1591, 0.7], ["O", 0.2967, 0.5483, 0.9554], ["Zn", 0.7456, 0.0158, 0.5587], ["Zn", 0.8898, 0.9507, 0.6892], ["Zn", 0.0495, 0.8579, 0.8108], ["O", 0.1863, 0.6382, 0.7101], ["Zn", 0.3236, 0.0138, 0.8549], ["Zn", 0.3737, 0.4706, 0.4831], ["O", 0.8066, 0.0224, 0.9528], ["O", 0.8039, 0.1388, 0.8022], ["O", 0.9765, 0.3866, 0.9036], ["O", 0.0267, 0.0002, 0.4577], ["O", 0.4799, 0.632, 0.6733], ["Zn", 0.6212, 0.6704, 0.842], ["Al", 0.7255, 0.5072, 0.5304], ["O", 0.6449, 0.399, 0.5488], ["O", 0.0889, 0.3531, 0.5407], ["O", 0.7105, 0.5334, 0.8627], ["O", 0.4683, 0.0255, 0.8337], ["O", 0.1309, 0.1105, 0.9869], ["O", 0.0503, 0.9908, 0.9188], ["Zn", 0.2198, 0.7061, 0.803], ["Zn", 0.2494, 0.5119, 0.8654], ["O", 0.2142, 0.7497, 0.4658], ["O", 0.7714, 0.1683, 0.5911], ["O", 0.1773, 0.9682, 0.6996], ["Zn", 0.4942, 0.7609, 0.7713], ["Zn", 0.6966, 0.9586, 0.924], ["O", 0.4682, 0.4427, 0.7803], ["O", 0.3757, 0.7342, 0.8053], ["Zn", 0.4382, 0.9448, 0.9366], ["O", 0.4263, 0.1248, 0.5127], ["O", 0.2569, 0.5468, 0.8114], ["O", 0.8006, 0.5585, 0.7888], ["Al", 0.6575, 0.8334, 0.6969], ["Zn", 0.5689, 0.7209, 0.9195], ["O", 0.4581, 0.0214, 0.5924], ["O", 0.0148, 0.9504, 0.5924], ["O", 0.0383, 0.194, 0.7956], ["O", 0.5323, 0.5662, 0.923], ["Al", 0.272, 0.9504, 0.6633], ["Zn", 0.3282, 0.2481, 0.5125], ["Zn", 0.9766, 0.4697, 0.6368], ["Zn", 0.7563, 0.4154, 0.6378], ["O", 0.4072, 0.3783, 0.5241], ["O", 0.9482, 0.6254, 0.7164], ["Zn", 0.1612, 0.2842, 0.6753], ["O", 0.2229, 0.2364, 0.9228], ["O", 0.8479, 0.8066, 0.5131], ["Al", 0.1472, 0.6241, 0.479], ["Zn", 0.4742, 0.1947, 0.8412], ["O", 0.5016, 0.2115, 0.7924], ["Zn", 0.5145, 0.1373, 0.5605], ["Zn", 0.7886, 0.7469, 0.9648], ["O", 0.8574, 0.8856, 0.4312], ["Al", 0.1101, 0.2207, 0.5566], ["O", 0.1008, 0.6123, 0.4324], ["Zn", 0.3026, 0.035, 0.5782], ["Al", 0.8515, 0.3796, 0.4787], ["Zn", 0.6757, 0.8343, 0.6039], ["O", 0.649, 0.1318, 0.533], ["O", 0.6397, 0.6235, 0.5263], ["O", 0.2521, 0.1845, 0.5609], ["Zn", 0.6595, 0.4802, 0.9141], ["O", 0.3421, 0.9244, 0.5366], ["O", 0.9363, 0.7945, 0.9665], ["Zn", 0.578, 0.1974, 0.9225], ["O", 0.117, 0.1976, 0.7134], ["O", 0.6107, 0.4348, 0.6583], ["O", 0.9326, 0.8118, 0.889], ["O", 0.5459, 0.8177, 0.7275], ["Zn", 0.9194, 0.1028, 0.9273], ["O", 0.8627, 0.3214, 0.5239], ["O", 0.4981, 0.5356, 0.4586], ["O", 0.2869, 0.3059, 0.7926], ["Zn", 0.4437, 0.9327, 0.7172], ["O", 0.8949, 0.3806, 0.8376], ["O", 0.9209, 0.1301, 0.8745], ["Zn", 0.6904, 0.18, 0.6339], ["O", 0.754, 0.4819, 0.4838], ["Al", 0.7943, 0.8131, 0.8776], ["O", 0.0794, 0.5048, 0.5973], ["O", 0.258, 0.3156, 0.6381], ["Al", 0.4192, 0.3144, 0.7701], ["Zn", 0.0507, 0.288, 0.7518], ["Al", 0.83, 0.6297, 0.5953], ["Zn", 0.1345, 0.1127, 0.4764], ["O", 0.3757, 0.3731, 0.4359], ["Zn", 0.5936, 0.3582, 0.7078], ["Zn", 0.4679, 0.766, 0.645], ["Zn", 0.4631, 0.0452, 0.7815], ["O", 0.6983, 0.6799, 0.6024], ["Al", 0.0053, 0.8518, 0.9276], ["O", 0.0849, 0.4249, 0.671], ["Zn", 0.8465, 0.3506, 0.9308], ["Zn", 0.1965, 0.4613, 0.6295], ["Zn", 0.7301, 0.2643, 0.5512], ["O", 0.3509, 0.4202, 0.897], ["Zn", 0.0034, 0.9894, 0.541], ["O", 0.8185, 0.2512, 0.4592], ["O", 0.9083, 0.3491, 0.7438], ["Al", 0.9144, 0.8621, 0.6102], ["Zn", 0.9693, 0.7428, 0.5342], ["O", 0.0036, 0.0625, 0.6607], ["Zn", 0.5729, 0.6417, 0.5738]]}, "definitions": "The barrier for holes is the channel's valence edge less the insulator's, and that for electrons is the insulator's conduction edge less the channel's. By our own rule, the glass's valence edge passes over one filled level for every 20 anions, which in oxides usually puts it 0.2 to 0.7 eV under the highest, and with nitrogen can put it further. Its conduction edge passes over up to as many empty levels that are spread over fewer than ten atoms.", "run_times": ["r²SCAN and HSE06 on the channel's crystal in our DFT code (8 atoms): 64 s on 16 vCPUs (AMD EPYC).", "melt, quench and vibrations of the glass with PET-MAD, 6 runs (147 atoms): 2,968 to 3,508 s each on 4 vCPUs (AMD EPYC, Intel Xeon).", "r²SCAN relaxation of the glass in our DFT code, 6 runs (147 atoms): 330 to 1,006 s each on 16 vCPUs (Intel Xeon).", "levels of the glass in our DFT code, once with HSE06 and twice with dielectric-dependent PBE0, 6 runs (147 atoms): 983 to 1,627 s each on 16 vCPUs (Intel Xeon).", "melt and quench of the insulator on the channel with PET-MAD, 10 runs (310 atoms): 1,059 to 1,862 s each on 16 vCPUs (AMD EPYC, Intel Xeon).", "r²SCAN relaxation of the stack in our DFT code, 10 runs (310 atoms): 411 to 1,276 s each on 16 vCPUs (AMD EPYC, Intel Xeon)."]}